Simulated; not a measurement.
{"formula": "GaS", "space_group": "R3m", "property": "orbital make-up of the electronic states", "method": {"name": "r²SCAN+rVV10, with Löwdin's projections of the states", "program": "our DFT code", "known_error": "In our tests on 61 crystals, our DFT code and VASP agreed within 0.05 eV on a centre and 1 point on a share nine times in ten, but another choice of orbitals often changes a share by 10 to 60% of itself, and typically moves a centre by 0.1 eV, or by 0.3 for an early metal's d and 0.7 for a metal's p."}, "notes": ["Our DFT code projects the states on free atoms' orbitals, made orthogonal by Löwdin's method, and our own script averages over energy, so counts and shares are approximate.", "A shell's centre is the mean energy of the middle 80% of its filled states, over all its element's atoms, and its marks are the means around their 10% and 90% points. Its count includes its share of the bonds, so a formally empty shell has one too.", "Energies are from the valence-band top, and states are counted down to −17 eV. A shell may have gaps between its marks, so its centre is a mean and needn't be a level. Weight in a distant band can pull a mark far out, and the centre too.", "The shares of the highest filled and the lowest empty state are means over any states that are degenerate with them. Those within 0.3 eV can differ, since a flatter band nearby can outweigh that state.", "The rest of the states lies in shells that aren't named, such as most elements' outer s, or in no orbital, as between the atoms.", "The remaining notes are on the crystal's structure and ground state.", "The gap in r²SCAN+rVV10 is typically 20 to 30% too narrow, by our tests."], "values": {"filled_shells": {"Ga 4s": {"electrons_per_atom": 1.0, "centre_eV": -6.97, "lower_mark_eV": -13.2, "upper_mark_eV": -2.6}, "Ga 4p": {"electrons_per_atom": 1.8, "centre_eV": null, "lower_mark_eV": null, "upper_mark_eV": -1.6}, "S 3p": {"electrons_per_atom": 4.5, "centre_eV": -3.45, "lower_mark_eV": -6.7, "upper_mark_eV": -1.6}}, "shares_within_0.3_eV_of_the_valence_band_top_percent": {"S 3p": 73, "Ga 4p": 18, "Ga 4s": 7, "the rest": 3}, "shares_within_0.3_eV_of_the_conduction_band_bottom_percent": {"Ga 4p": 48, "S 3p": 22, "Ga 4s": 10, "the rest": 20}, "shares_of_the_highest_filled_state_percent": {"S 3p": 76, "Ga 4p": 15, "Ga 4s": 6, "the rest": 3}, "shares_of_the_lowest_empty_state_percent": {"Ga 4p": 49, "S 3p": 21, "Ga 4s": 9, "the rest": 22}}, "structure": {"cell": {"a": 3.58, "c": 23.282}, "sites": [["Ga", "3a", 0, 0, 0], ["Ga", "3a", 0, 0, 0.1047], ["S", "3a", 0, 0, 0.2874], ["S", "3a", 0, 0, 0.484]], "relaxed_in": "r²SCAN+rVV10", "starting_structure": "a calculated one from the Alexandria database"}, "ground_state": {"method": "r²SCAN+rVV10", "program": "our DFT code", "energy_above_hull_meV_per_atom": 0, "magnetic_order": "none"}, "notes_on_the_results": {"notes": ["Part of Ga 4p lies far down, among the s bands, which pull its lower mark down to −13.6 eV, and can pull its centre too, which comes out at −5.34 eV, so neither is given as a value."]}, "run_times": {"this_property": ["Our DFT code, r²SCAN+rVV10 single point with density of states (4 atoms, 8×8×8 k-mesh, 18×18×18 k-mesh for the density of states): 12 s on 16 vCPUs (AMD EPYC)."]}}